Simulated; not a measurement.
{"formula": "V3CoN", "space_group": "Cmcm", "property": "orbital make-up of the electronic states", "method": {"name": "r²SCAN, with Löwdin's projections of the states", "program": "our DFT code", "known_error": "In our tests on 61 crystals, our DFT code and VASP agreed within 0.05 eV on a centre and 1 point on a share nine times in ten, but another choice of orbitals often changes a share by 10 to 60% of itself, and typically moves a centre by 0.1 eV, or by 0.3 for an early metal's d and 0.7 for a metal's p."}, "notes": ["Our DFT code projects the states on free atoms' orbitals, made orthogonal by Löwdin's method, and our own script averages over energy, so counts and shares are approximate.", "A shell's centre is the mean energy of the middle 80% of its filled states, over all its element's atoms, and its marks are the means around their 10% and 90% points. Its count includes its share of the bonds, so a formally empty shell has one too.", "What a shell has below the lowest energy that is counted, as in the 2s bands of N, O and F, is left out, so its count can be short.", "Energies are from the Fermi level, and states are counted down to −12 eV. A shell may have gaps between its marks, so its centre is a mean and needn't be a level. Weight in a distant band can pull a mark far out, and the centre too.", "Densities of states are of both spins, and are converged to about 5%, except beside narrow peaks and in dips. Those at the Fermi level are averaged over about 0.1 eV, so beside a steep edge they take in its tail.", "The rest of the states lies in shells that aren't named, such as most elements' outer s, or in no orbital, as between the atoms. Most metals' empty p shells aren't projected on, so their neighbours' counts and shares take in part of that weight.", "The remaining notes are on the crystal's structure and ground state.", "r²SCAN can give a metal moments that are too large, or that the real one lacks, and can choose the wrong order."], "structure": {"cell": {"a": 2.867, "b": 10.003, "c": 7.713}, "sites": [["V", "4c", 0, 0.0462, 0.25], ["V", "8f", 0, 0.3675, 0.0477], ["Co", "4c", 0, 0.7438, 0.25], ["N", "4a", 0, 0, 0]], "relaxed_in": "r²SCAN", "starting_structure": "a calculated one from the Open Quantum Materials Database"}, "values": {"filled_shells": {"V 3d": {"electrons_per_atom": 3.8, "centre_eV": -2.29, "lower_mark_eV": -5.8, "upper_mark_eV": -0.5}, "Co 3d": {"electrons_per_atom": 7.7, "centre_eV": -2.63, "lower_mark_eV": -3.9, "upper_mark_eV": -1.0}, "N 2p": {"electrons_per_atom": 4.1, "centre_eV": -6.39, "lower_mark_eV": -7.4, "upper_mark_eV": -4.3}}, "states_at_the_fermi_level_per_eV_per_atom": 0.62, "mean_states_per_eV_per_atom_in_ranges_from_the_fermi_level": {"−1.5 to 0 eV": 0.85, "−0.3 to 0 eV": 0.68, "0 to 0.3 eV": 0.84, "0 to 1.5 eV": 1.09}, "shares_at_the_fermi_level_percent": {"V 3d": 79, "Co 3d": 14, "N 2p": 1, "the rest": 5}, "states_at_the_fermi_level_per_eV_per_atom_of_its_element": {"V 3d": 0.82, "Co 3d": 0.44, "N 2p": 0.039}}, "ground_state": {"method": "r²SCAN", "program": "our DFT code", "energy_above_hull_meV_per_atom": 74, "magnetic_order": "antiferromagnetic"}, "notes_on_the_results": {"notes": ["Within 1.5 eV of the Fermi level the density of states, per eV and atom and averaged over about 0.1 eV, is highest (1.58) at +1.25 eV. Within 1.5 eV of the Fermi level it is lowest (0.60) at −0.05 eV."]}, "run_times": {"this_property": ["Our DFT code, r²SCAN single point with density of states (20 atoms, 240 k-points, 1,449-point k-mesh for the density of states, spin-polarised): 97 s on 16 vCPUs (AMD EPYC)."]}}